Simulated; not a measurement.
{"formula": "MgSn3Br8", "space_group": "C222", "property": "orbital make-up of the electronic states", "method": {"name": "r²SCAN+rVV10, with Löwdin's projections of the states", "program": "our DFT code", "known_error": "In our tests on 61 crystals, our DFT code and VASP agreed within 0.05 eV on a centre and 1 point on a share nine times in ten, but another choice of orbitals often changes a share by 10 to 60% of itself, and typically moves a centre by 0.1 eV, or by 0.3 for an early metal's d and 0.7 for a metal's p."}, "notes": ["Our DFT code projects the states on free atoms' orbitals, made orthogonal by Löwdin's method, and our own script averages over energy, so counts and shares are approximate.", "A shell's centre is the mean energy of the middle 80% of its filled states, over all its element's atoms, and its marks are the means around their 10% and 90% points. Its count includes its share of the bonds, so a formally empty shell has one too.", "Energies are from the valence-band top, and states are counted down to −17 eV. A shell may have gaps between its marks, so its centre is a mean and needn't be a level. Weight in a distant band can pull a mark far out, and the centre too.", "The shares of the highest filled and the lowest empty state are means over any states that are degenerate with them. Those within 0.3 eV can differ, since a flatter band nearby can outweigh that state.", "The rest of the states lies in shells that aren't named, such as most elements' outer s, or in no orbital, as between the atoms. Most metals' empty p shells aren't projected on, so their neighbours' counts and shares take in part of that weight.", "These states are calculated without spin–orbit coupling, which would split Br 4p and Sn 5p.", "The remaining notes are on the crystal's structure and ground state.", "The gap of a halide in r²SCAN+rVV10 is typically 25 to 35% too narrow, by our tests.", "With spin–orbit coupling a gap in r²SCAN+rVV10 is usually too narrow, so it needn't be nearer the real one than the gap without."], "values": {"filled_shells": {"Sn 5s": {"electrons_per_atom": 2.0, "centre_eV": -5.78, "lower_mark_eV": -8.3, "upper_mark_eV": -1.0}, "Sn 5p": {"electrons_per_atom": 1.5, "centre_eV": null, "lower_mark_eV": null, "upper_mark_eV": -2.7}, "Br 4p": {"electrons_per_atom": 5.4, "centre_eV": -3.19, "lower_mark_eV": -5.0, "upper_mark_eV": -1.8}}, "shares_within_0.3_eV_of_the_valence_band_top_percent": {"Br 4p": 57, "Sn 5s": 36, "Sn 5p": 5, "the rest": 2}, "shares_within_0.3_eV_of_the_conduction_band_bottom_percent": {"Sn 5p": 81, "Br 4p": 6, "the rest": 12}, "shares_of_the_highest_filled_state_percent": {"Br 4p": 61, "Sn 5s": 38, "the rest": 1}, "shares_of_the_lowest_empty_state_percent": {"Sn 5p": 83, "Br 4p": 4, "the rest": 13}}, "structure": {"cell": {"a": 8.204, "b": 11.652, "c": 8.368}, "sites": [["Mg", "2a", 0, 0, 0], ["Sn", "2d", 0, 0, 0.5], ["Sn", "4k", 0.25, 0.25, 0.2461], ["Br", "4g", 0, 0.2305, 0], ["Br", "4h", 0, 0.2566, 0.5], ["Br", "8l", 0.2357, -0.0037, 0.2262]], "relaxed_in": "r²SCAN+rVV10", "starting_structure": "a calculated one from the Alexandria database"}, "ground_state": {"method": "r²SCAN+rVV10", "program": "our DFT code", "energy_above_hull_meV_per_atom": 58, "magnetic_order": "none"}, "notes_on_the_results": {"notes": ["Part of Sn 5p lies far down, among the s bands, which pull its lower mark down to −15.4 eV, and can pull its centre too, which comes out at −5.26 eV, so neither is given as a value."]}, "run_times": {"this_property": ["Our DFT code, r²SCAN+rVV10 single point with density of states (12 atoms, 48 k-points, 567-point k-mesh for the density of states): 47 s on 16 vCPUs (Intel Xeon)."]}}